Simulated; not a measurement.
{"formula": "Y4GeSe2S", "space_group": "P2/m", "property": "relaxed structure and formation energy", "method": {"name": "r²SCAN", "program": "dft", "known_error": "On compounds other than oxides and halides in our tests, it missed measured formation enthalpies by 0.06 eV per atom and volumes by 1.6% on average. Its competing phases and elements may have used any of our builds. Put on one zero, their energies agreed within 0.13 meV per atom in nine of ten, but about one magnetic run in fifty ended in another state."}, "notes": ["A learned potential took the relaxation's first steps, and DFT finished it. No distortion of lower symmetry was looked for, except any that an order of spins or orbitals brings, so the crystal may be unstable against one.", "The hull is built from a list of measured and predicted phases of these elements, in the same method. Most of those were relaxed by a learned potential and then loosely by DFT, which in a few left the potential's cell as it was.", "In our tests the cohesive energies of 22 transition metals missed by 0.4 eV per atom on average, and a compound carries its elements' errors in proportion.", "The states at the Fermi level are averaged over about 0.1 eV.", "A label such as Y1 counts that element's sites, in the structure's order.", "The formation energy is relative to hcp Y (ferromagnetic in r²SCAN, unlike the real metal; the moments lower that metal by about 40 meV per Y atom), diamond Ge, trigonal Se and orthorhombic S₈.", "Our list of phases has no other structure of this formula, so none was compared."], "values": {"formation_energy_eV_per_atom": -1.925, "energy_above_hull_meV_per_atom": 8, "cohesive_energy_eV_per_atom": 5.47, "band_gap_eV": 0.0, "states_at_fermi_level_per_eV_per_atom": 0.32, "unenhanced_sommerfeld_coefficient_mJ_per_K2_per_mol_of_atoms": 0.77, "density_g_per_cm3": 5.4, "volume_Å3_per_atom": 23.77, "magnetic_order": "none", "dimensions_of_bonding": 3, "is_polar": false, "nearest_neighbours_Å": {"Y–Ge": 2.8, "Y–S": 2.81, "Y–Se": 2.92}, "neighbours": {"Y1": "1 Ge at 2.80 Å, 2 S at 2.81 Å and 3 Se (2 at 2.94 and 1 at 2.95 Å)", "Y2": "2 Ge at 2.82 Å, 1 S at 2.83 Å and 3 Se (1 at 2.92 and 2 at 2.94 Å)", "Ge": "6 Y (2 at 2.80 and 4 at 2.82 Å) [octahedron]", "Se1": "6 Y (2 at 2.92 and 4 at 2.94 Å)", "Se2": "6 Y (4 at 2.94 and 2 at 2.95 Å)", "S": "6 Y (4 at 2.81 and 2 at 2.83 Å)"}, "shortest_distances_of_other_pairs_Å": {"Y–Y": 3.9}, "lowest_mixture_of_other_formulas": [{"formula": "Y4GeSe3", "space_group": "I4/mmm", "share_of_atoms": 0.667, "formation_energy_eV_per_atom": -1.881, "structure_is_from": "Alexandria"}, {"formula": "Y4GeS3", "space_group": "I4/mmm", "share_of_atoms": 0.333, "formation_energy_eV_per_atom": -2.038, "structure_is_by_analogy": true}], "energy_above_that_mixture_meV_per_atom": 8}, "structure": {"cell": {"a": 6.999, "b": 4.058, "c": 7.094, "beta": 109.32}, "sites": [["Y", "2m", 0.2545, 0, 0.7673], ["Y", "2n", 0.2435, 0.5, 0.2353], ["Ge", "1a", 0, 0, 0], ["Se", "1f", 0, 0.5, 0.5], ["Se", "1g", 0.5, 0, 0.5], ["S", "1e", 0.5, 0.5, 0]], "relaxed_in": "r²SCAN", "before_relaxation": {"source": "a calculated one from the Alexandria database", "space_group": "P2/m", "cell": {"a": 7.014, "b": 4.069, "c": 7.123, "beta": 109.41}, "sites": [["Y", "2m", 0.2556, 0, 0.7682], ["Y", "2n", 0.2446, 0.5, 0.2358], ["Ge", "1a", 0, 0, 0], ["Se", "1f", 0, 0.5, 0.5], ["Se", "1g", 0.5, 0, 0.5], ["S", "1e", 0.5, 0.5, 0]]}}, "notes_on_the_results": {"notes": ["Through its 3 Se and 2 S, Y1 shares edges with 8 Y, and corners with 9 Y (Y–S/Se–Y 87 to 180°). Through its 3 Se and 1 S, Y2 shares edges with 5 Y, and corners with 10 Y (Y–S/Se–Y 87 to 180°). That count leaves out Ge.", "No lower state came from starting with parallel spins."]}, "run_times": {"relaxation_and_ground_state": ["The learned potential PET-MAD, first guess at the structure, which DFT may not use (8 atoms): 17 s on 4 vCPUs (AMD EPYC).", "r²SCAN single point, 4 runs (8 atoms): from 11 s (54 k-points, spin-polarised) to 18 s (168 k-points, spin-polarised, light settings) on 4 vCPUs (AMD EPYC), summing to 57 s.", "r²SCAN single point (8 atoms, 432 k-points): 11 s on 16 vCPUs (AMD EPYC).", "r²SCAN relaxation (8 atoms, 224 k-points, 4 steps): 11 s on 16 vCPUs (AMD EPYC).", "r²SCAN single point with band energies (8 atoms, 240 k-points, bands at 298 k-points): 13 s on 16 vCPUs (AMD EPYC).", "Together these used 14 vCPU-minutes."]}}